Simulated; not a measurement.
{"property": "formation energy and charge levels of a defect in a 2D semiconductor or insulator", "host": "monolayer WSSe (Janus 2H)", "formula": "WSSe", "defect": "Mn on a site of W", "symbol": "Mn_W", "series": ["Atoms on a site of W, in monolayer WSSe, with what is put in changing", "Monolayers with Mn on the site of a cation, with the host changing"], "method": "Plane-wave PAW DFT in our DFT code, on a free-standing monolayer that repeats only in its plane, with no symmetry and no vibrations. r²SCAN+rVV10 made 87 rough relaxations in a cell of 48 sites at one k-point, from different sites, remade bonds, random moves and net spins, and from the lowest neutral shapes among 120 relaxations in a learned potential. The search had no starts from the learned potential PET-MAD. In 3,051 other cases its starts gave a neutral form over 0.1 eV (4% of a typical gap) below the other first starts' in 1.0%, and such a form of another defect in 2.4%. That test covered only neutral states. r²SCAN+rVV10 relaxed the lowest few at each charge in the main cell of 108 sites at Γ, and HSE06, which has no dispersion here, relaxed the lowest few of those, and each charge's shape at the next. r²SCAN+rVV10 also tried HSE06's lowest. rev-vdW-DF2 relaxed only r²SCAN+rVV10's lowest, or failing that HSE06's. Each of these three functionals has its own lattice, which is held. Forces were brought under 0.025 eV/Å. The charges from −2 to +2 were tried. The screened hybrid is a single point on HSE06's structure. It is r²SCAN with a share of exact exchange that follows the sheet's calculated screening, from 7% at short range to 100% at long range. Spin–orbit coupling is only in the values that name it, which are single points with any moment along the normal. Each listed charge's lowest state in the main cell was tested by our DFT code's search for lower electronic states. A charged cell is corrected to a lone defect by our own form of the dielectric-slab correction (after Komsa and others, Phys. Rev. X 4, 031044), with r²SCAN+rVV10's static polarisabilities and the far atoms' potentials.", "lab_check_and_known_error": "This kind missed its lab check for levels, sites and ionisation energies, and passed it for the type of doping. The levels were measured by tunnelling in Mo and W dichalcogenides on substrates, while these sheets are free, and are themselves uncertain by 0.1 to 0.35 eV. With spin–orbit shifts added, HSE06's one-electron levels missed 21 measured depths by 0.30 eV on average (14% of the gap, against a mark of 10%), mostly by being shallower, and ordered 87% of clearly different pairs rightly. Its charge transition levels missed 12 by 0.29 eV (15%), the screened hybrid's by 0.27 (14%), and both ordered only 55% rightly. HSE06 had the measured type of doping in 24 of 26 cases, and the site, shape or spin in 10 of 14, some of them measured on thicker crystals, and two hosts' ionisation energies missed by 3% on average. Before doubtful measurements were set aside those were 25 of 29, 10 of 15 and, for three hosts, 6%. No formation energy was checked against a measurement. In r²SCAN+rVV10, and mostly in Mo and W dichalcogenides, a cell about twice as large moved formation energies and levels by 0.02 eV on average (under 1% of the mean energy or gap), though a shallow carrier's can move by 0.2. In that functional VASP repeated 49 formation energies to 0.02 eV on average (0.7% of their mean size), and 99 levels to under 0.01 eV (0.3% of the gap). In 59 cases from across this kind, a search with three times the starts found an HSE06 state that was over 0.1 eV lower (4% of a typical gap) at 10 of 195 charges, by up to 0.85 eV, though at none in a Mo or W dichalcogenide.", "definitions": "A defect counts as named while its guests stay near their sites and no other atom leaves its own by most of a bond. Other defects of the same atoms, such as swaps, weren't searched in full. Charge transition levels are thermodynamic, between the lowest shapes and spins found at each charge, and include the weakly screened energy of charging a sheet in vacuum. Of the band gaps, only the screened hybrid's and G₀W₀'s have that energy too, so a level just beyond another method's edge (a negative depth) can be inside a free sheet's gap. The screened hybrid's depths can be a few tenths of an eV too large, as its gap is mostly wider than G₀W₀'s and lacks spin–orbit coupling. A substrate or a dielectric would narrow the gap, and make donors and acceptors shallower. A carrier spreads over the cell if its mean weight on the outer half of the atoms is over 60% of that on all. A charge that is only such a carrier isn't counted, and a method that doesn't hold a charge has no value for its levels. A defect that is positive at mid-gap acts as a donor, and one that is negative as an acceptor, while a neutral one may still be a deep trap. There two charges are given where a level lies within 0.1 eV, and a neutral defect's spread carrier counts as given up. The screening length is 2π times the in-plane polarisability. One-electron levels are Kohn–Sham eigenvalues above that method's valence band, aligned by the far atoms with no charge correction. They're among the ten bands on either side of the last filled one, less those that spread over the cell. Without spin or spin–orbit coupling each holds two electrons. HSE06's solid reservoirs have r²SCAN+rVV10's cells, which are scaled to its own minimum unless they hold layers, chains or molecules. In a limit that is rich in one of the host's elements, the monolayer sets the other's, and no further compound is considered. A method in which the monolayer is unstable against its elements has no such limits. Heights count from the bent sheet, and nearest atoms are in Å from the defect's middle, with z along the normal. Moments are Hirshfeld's. A small v is a vacancy.", "notes": ["The functionals differ over magnetic metals, and HSE06 suits them least, so formation energies from metallic Mn are less sure, though the levels don't rest on that. In HSE06, r²SCAN+rVV10 and rev-vdW-DF2 that metal has 4.0, 2.8 and 0.5 μB, and a cohesion of 2.3, 3.3 and 4.0 eV an atom.", "Mn_W(+1) has opposed moments in HSE06, which favours them, so it may be a broken-symmetry stand-in for the true spin state. Its largest moment is 2.9 μB there, and 1.8 in r²SCAN+rVV10.", "Mn_W(+1) ended with other moments in rev-vdW-DF2 than it started with.", "Mn_W(0) has opposed moments in HSE06, which favours them, so it may be a broken-symmetry stand-in for the true spin state. Its largest moment is 3.4 μB there, and 2.0 in r²SCAN+rVV10.", "Mn_W(0) ended with other moments in rev-vdW-DF2 than it started with.", "Mn_W(-1) has opposed moments in HSE06, which favours them, so it may be a broken-symmetry stand-in for the true spin state. Its largest moment is 3.4 μB there, and 2.2 in r²SCAN+rVV10.", "At the charge +2, r²SCAN+rVV10 didn't hold a further hole at the defect.", "In the screened hybrid the charge -2 is stable over less than 0.15 eV, which is within the method's error."], "host_values": {"vacuum": "Energies count from the mean of the two faces' vacuum levels. In HSE06 that of the S face, at positive z, lies 0.74 eV above the Se face's.", "lattice_constants_Å": {"HSE06": [3.222], "r²SCAN+rVV10": [3.234], "rev-vdW-DF2": [3.238]}, "bonds_in_HSE06_Å": {"W–S": [2.41], "W–Se": [2.52]}, "band_gap_eV": {"HSE06": 2.24, "screened hybrid": 2.76, "r²SCAN+rVV10": 1.85, "rev-vdW-DF2": 1.74, "r²SCAN+rVV10 with spin–orbit coupling": 1.58, "G₀W₀ from r²SCAN, on HSE06's structure": 2.54}, "valence_band_from_the_vacuum_eV": {"HSE06": -5.82, "screened hybrid": -6.12, "r²SCAN+rVV10": -5.67, "rev-vdW-DF2": -5.64, "r²SCAN+rVV10 with spin–orbit coupling": -5.43}, "static_screening_length_in_r²SCAN+rVV10_Å": 41.2, "formation_energy_eV_per_formula_unit": {"HSE06": -2.31, "r²SCAN+rVV10": -2.05, "rev-vdW-DF2": -1.95}}, "formation_energy_when_neutral_eV": {"from α-Mn and bcc W": {"HSE06": 2.36, "r²SCAN+rVV10": 1.67, "rev-vdW-DF2": 1.55}}, "charge_with_the_Fermi_level_at_mid_gap": {"HSE06": "0", "screened hybrid": "0", "r²SCAN+rVV10": "0", "rev-vdW-DF2": "0"}, "charges_stable_within_the_gap": {"HSE06": [1, 0, -1], "screened hybrid": [1, 0, -1, -2]}, "charge_transition_levels": [{"transition": "(+1/0)", "from_the_vacuum_eV": {"HSE06": -5.35, "screened hybrid": -5.22, "r²SCAN+rVV10": -5.21, "rev-vdW-DF2": -5.08, "r²SCAN+rVV10 with spin–orbit coupling": -5.2}, "above_the_valence_band_eV": {"HSE06": 0.46, "screened hybrid": 0.9, "r²SCAN+rVV10": 0.46, "rev-vdW-DF2": 0.56, "r²SCAN+rVV10 with spin–orbit coupling": 0.23}, "below_the_conduction_band_eV": {"HSE06": 1.78, "screened hybrid": 1.87, "r²SCAN+rVV10": 1.39, "rev-vdW-DF2": 1.19, "r²SCAN+rVV10 with spin–orbit coupling": 1.35}}, {"transition": "(0/-1)", "from_the_vacuum_eV": {"HSE06": -4.3, "screened hybrid": -4.3, "r²SCAN+rVV10": -4.29, "rev-vdW-DF2": -4.17, "r²SCAN+rVV10 with spin–orbit coupling": -4.28}, "above_the_valence_band_eV": {"HSE06": 1.52, "screened hybrid": 1.81, "r²SCAN+rVV10": 1.38, "rev-vdW-DF2": 1.46, "r²SCAN+rVV10 with spin–orbit coupling": 1.15}, "below_the_conduction_band_eV": {"HSE06": 0.72, "screened hybrid": 0.95, "r²SCAN+rVV10": 0.47, "rev-vdW-DF2": 0.28, "r²SCAN+rVV10 with spin–orbit coupling": 0.43}}, {"transition": "(-1/-2)", "from_the_vacuum_eV": {"HSE06": -3.36, "screened hybrid": -3.37, "r²SCAN+rVV10": -3.3, "rev-vdW-DF2": -3.18, "r²SCAN+rVV10 with spin–orbit coupling": -3.31}, "above_the_valence_band_eV": {"HSE06": 2.45, "screened hybrid": 2.74, "r²SCAN+rVV10": 2.36, "rev-vdW-DF2": 2.46, "r²SCAN+rVV10 with spin–orbit coupling": 2.12}, "below_the_conduction_band_eV": {"HSE06": -0.22, "screened hybrid": 0.02, "r²SCAN+rVV10": -0.51, "rev-vdW-DF2": -0.71, "r²SCAN+rVV10 with spin–orbit coupling": -0.54}}], "agreement_of_the_methods": "HSE06, r²SCAN+rVV10 and rev-vdW-DF2 agree on the sign of the formation energy from the elements, and span 0.81 eV, or 34% of the largest. HSE06, screened hybrid, r²SCAN+rVV10 and rev-vdW-DF2 agree on its charge at mid-gap. From the vacuum, the 4 functionals' (+1/0) levels span 0.27 eV, or 12% of HSE06's gap. From the vacuum, the 4 functionals' (0/-1) levels span 0.13 eV, or 6% of HSE06's gap. From the vacuum, the 4 functionals' (-1/-2) levels span 0.19 eV, or 8% of HSE06's gap.", "states": [{"charge": 1, "method": "HSE06", "net_spin_μB": 0, "structure": "One Mn lies on a site of W, with 3 S at 2.35 Å, 3 Se at 2.46 Å and 6 W at 3.26 Å.", "largest_moments_μB": ["Mn 2.88", "W -0.27", "W -0.27", "W -0.27", "W -0.27", "W -0.27", "W -0.27"], "Bader_charges_e": ["Mn +1.02"], "one_electron_levels_in_the_gap_eV": {"HSE06": ["1.23 (×2): up, empty, 54% on W, 23% on Se, 16% on S, 7% on Mn", "1.32: up, empty, 61% on W, 18% on S, 15% on Se, 5% on Mn", "1.36 (×2): up, empty, 34% on Se, 32% on S, 26% on Mn, 8% on W", "2.05: down, empty, 79% on W, 11% on S, 10% on Se"], "r²SCAN+rVV10 with spin–orbit coupling": ["0.67 (×2): empty", "0.76: empty", "1.05 (×2): empty", "1.30: empty", "1.48: empty", "1.55: empty"]}, "charge_correction_eV": 0.75, "nearest_atoms": ["Mn 0.00 0.00 0.12", "S 0.00 1.84 1.58", "S 1.59 -0.92 1.58", "S -1.59 -0.92 1.58", "Se 0.00 1.83 -1.54", "Se -1.58 -0.91 -1.54", "Se 1.58 -0.91 -1.54", "W -1.62 2.83 0.11", "W 1.63 2.83 0.11", "W -3.26 -0.01 0.11", "W -1.64 -2.82 0.11", "W 1.64 -2.82 0.11", "W 3.26 -0.01 0.11"], "next_states_found": [{"higher_by_eV": {"HSE06": 0.45}, "net_spin_μB": 2, "structure": "One Mn lies 0.16 Å sideways from a site of W, with 3 S at 2.31 and 2.37 (×2) Å, 3 Se at 2.42 and 2.50 (×2) Å and 6 W at 3.14 (×2), 3.25 (×2) and 3.45 (×2) Å. Its moments are opposed (a broken-symmetry state), so this isn't a true gap between multiplets."}, {"higher_by_eV": {"HSE06": 0.68}, "net_spin_μB": 0, "structure": "One Mn lies on a site of W, with 3 S at 2.31 Å, 3 Se at 2.41 Å and 6 W at 3.21 Å."}]}, {"charge": 0, "method": "HSE06", "net_spin_μB": 1, "structure": "One Mn lies 0.06 Å along the normal and 0.15 Å sideways from a site of W, with 3 S at 2.34 (×2) and 2.51 Å, 3 Se at 2.46 (×2) and 2.73 Å and 6 W at 3.14 (×2), 3.26 (×2) and 3.40 (×2) Å.", "largest_moments_μB": ["Mn 3.35", "W -0.33", "W -0.33", "W -0.26", "W -0.26", "W -0.26", "W -0.26"], "Bader_charges_e": ["Mn +1.10"], "one_electron_levels_in_the_gap_eV": {"HSE06": ["0.43: up, filled, 49% on Se, 29% on S, 14% on Mn, 8% on W", "1.42 (×2): up, empty, 55% on W, 20% on S, 18% on Se, 7% on Mn", "1.60: up, empty, 61% on W, 18% on S, 16% on Se, 5% on Mn", "1.70: up, empty, 35% on Se, 30% on Mn, 27% on S, 8% on W", "0.16: down, filled, 56% on W, 20% on S, 17% on Se, 7% on Mn"], "r²SCAN+rVV10 with spin–orbit coupling": ["0.08: filled", "0.47: filled", "0.85: empty", "0.99: empty", "1.17: empty", "1.31: empty", "1.51: empty"]}, "nearest_atoms": ["Mn 0.00 0.00 0.16", "S -1.63 -0.81 1.63", "S 1.63 -0.81 1.63", "S 0.00 2.06 1.60", "Se 1.59 -0.78 -1.54", "Se -1.59 -0.78 -1.54", "Se 0.00 2.08 -1.61", "W -1.65 -2.68 0.12", "W 1.65 -2.68 0.12", "W 3.26 0.13 0.12", "W -3.26 0.13 0.12", "W -1.60 2.99 0.10", "W 1.61 2.99 0.10", "S 0.00 -3.59 1.63"], "next_states_found": [{"higher_by_eV": {"HSE06": 0.13}, "net_spin_μB": 1, "structure": "One Mn lies 0.11 Å sideways from a site of W, with 3 S at 2.33 and 2.35 (×2) Å, 3 Se at 2.44 and 2.47 (×2) Å and 6 W at 3.19 (×2), 3.24 (×2) and 3.37 (×2) Å. Its moments are opposed (a broken-symmetry state), so this isn't a true gap between multiplets."}, {"higher_by_eV": {"HSE06": 0.35}, "net_spin_μB": 3, "structure": "One Mn lies 0.07 Å along the normal and 0.26 Å sideways from a site of W, with 3 S at 2.30, 2.36 and 2.56 Å, 3 Se at 2.42, 2.49 and 2.78 Å and 6 W at 3.04, 3.13, 3.17, 3.40, 3.42 and 3.55 Å."}]}, {"charge": -1, "method": "HSE06", "net_spin_μB": 2, "structure": "One Mn lies 0.05 Å along the normal and 0.22 Å sideways from a site of W, with 3 S at 2.33 (×2) and 2.53 Å, 3 Se at 2.45 (×2) and 2.73 Å and 6 W at 3.08, 3.12, 3.21, 3.34, 3.39 and 3.48 Å.", "largest_moments_μB": ["Mn 3.37", "W -0.35", "W -0.26", "W -0.23", "W -0.20", "Se -0.10", "S -0.08"], "Bader_charges_e": ["Mn +1.12"], "one_electron_levels_in_the_gap_eV": {"HSE06": ["0.61: up, filled, 49% on Se, 29% on S, 14% on Mn, 8% on W", "0.86: up, filled, 57% on W, 20% on S, 18% on Se, 5% on Mn", "1.67 (×2): up, empty, 55% on W, 20% on S, 18% on Se, 8% on Mn", "1.94: up, empty, 34% on Se, 31% on Mn, 25% on S, 9% on W", "0.09: down, filled, 60% on W, 18% on S, 16% on Se, 6% on Mn", "0.25: down, filled, 60% on W, 18% on Se, 16% on S, 6% on Mn", "0.53: down, filled, 57% on W, 19% on S, 16% on Se, 8% on Mn"], "r²SCAN+rVV10 with spin–orbit coupling": ["0.09: filled", "0.21: filled", "0.67: filled", "0.71: filled", "1.14: empty", "1.36: empty", "1.49: empty"]}, "charge_correction_eV": 0.79, "nearest_atoms": ["Mn 0.00 0.00 0.14", "S -1.46 -1.09 1.60", "S 0.13 1.79 1.65", "S 1.76 -1.11 1.58", "Se -1.42 -1.07 -1.54", "Se 0.13 1.75 -1.56", "Se 1.77 -1.12 -1.61", "W -1.47 2.71 0.12", "W -3.11 -0.19 0.11", "W 1.74 2.70 0.11", "W 3.38 -0.22 0.10", "W -1.45 -3.01 0.10", "W 1.74 -3.01 0.09", "S -3.08 1.70 1.62", "Se -3.06 1.69 -1.57"], "next_states_found": [{"higher_by_eV": {"HSE06": 0.11}, "net_spin_μB": 2, "structure": "One Mn lies 0.11 Å sideways from a site of W, with 3 S at 2.32 (×2) and 2.34 Å, 3 Se at 2.45 (×2) and 2.47 Å and 6 W at 3.16 (×2), 3.30 (×2) and 3.35 (×2) Å. Its moments are opposed (a broken-symmetry state), so this isn't a true gap between multiplets."}, {"higher_by_eV": {"HSE06": 0.33}, "net_spin_μB": 4, "structure": "One Mn lies 0.06 Å along the normal and 0.28 Å sideways from a site of W, with 3 S at 2.30, 2.35 and 2.59 Å, 3 Se at 2.42, 2.47 and 2.78 Å and 6 W at 3.03, 3.08, 3.27, 3.38, 3.47 and 3.53 Å."}]}, {"charge": -2, "method": "HSE06", "net_spin_μB": 3, "structure": "One Mn lies 0.05 Å along the normal and 0.24 Å sideways from a site of W, with 3 S at 2.33 (×2) and 2.52 Å, 3 Se at 2.44 (×2) and 2.74 Å and 6 W at 3.07 (×2), 3.31 (×2) and 3.46 (×2) Å.", "largest_moments_μB": ["Mn 3.38", "W -0.24", "W -0.24", "Se 0.08", "S 0.06", "Se -0.06", "Se -0.06"], "Bader_charges_e": ["Mn +1.15"], "one_electron_levels_in_the_gap_eV": {"HSE06": ["0.82: up, filled, 50% on Se, 29% on S, 13% on Mn, 8% on W", "1.01: up, filled, 55% on W, 19% on S, 19% on Se, 6% on Mn", "1.13: up, filled, 57% on W, 22% on S, 16% on Se, 5% on Mn", "1.84: up, empty, 52% on W, 20% on S, 18% on Se, 10% on Mn", "2.19: up, empty, 35% on Se, 31% on Mn, 22% on S, 13% on W", "0.23: down, filled, 53% on W, 19% on Se, 18% on S, 9% on Mn", "0.55: down, filled, 60% on W, 17% on Se, 16% on S, 7% on Mn", "0.83: down, filled, 54% on W, 20% on S, 17% on Se, 9% on Mn"], "r²SCAN+rVV10 with spin–orbit coupling": ["0.03: filled", "0.36: filled", "0.53: filled", "0.75: filled", "0.83: filled", "0.94: filled", "1.40: empty"]}, "charge_correction_eV": 3.1, "nearest_atoms": ["Mn 0.00 0.00 0.14", "S -0.22 1.79 1.62", "S 1.44 -1.09 1.62", "S -1.80 -1.04 1.57", "Se -0.22 1.74 -1.55", "Se 1.40 -1.06 -1.55", "Se -1.82 -1.05 -1.62", "W 3.06 -0.17 0.12", "W 1.38 2.74 0.12", "W -3.46 -0.10 0.09", "W -1.81 -2.95 0.09", "W -1.88 2.73 0.10", "W 1.42 -2.99 0.10", "S 2.99 1.73 1.62", "Se 2.98 1.72 -1.56"], "next_states_found": [{"higher_by_eV": {"HSE06": 0.35}, "net_spin_μB": 5, "structure": "One Mn lies 0.07 Å along the normal and 0.24 Å sideways from a site of W, with 3 S at 2.29, 2.37 and 2.59 Å, 3 Se at 2.43, 2.48 and 2.78 Å and 6 W at 3.06, 3.14, 3.22, 3.39, 3.46 and 3.54 Å."}]}], "lowest_neutral_shapes_of_the_search": [{"method": "r²SCAN+rVV10, roughly, in the small cell", "above_the_lowest_eV": 0.0, "net_spin_μB": 1, "structure": "One Mn lies 0.12 Å sideways from a site of W, with 3 S at 2.31 and 2.34 (×2) Å, 3 Se at 2.42 and 2.45 (×2) Å and 6 W at 3.16 (×2), 3.24 (×2) and 3.39 (×2) Å."}, {"method": "r²SCAN+rVV10, roughly, in the small cell", "above_the_lowest_eV": 0.11, "net_spin_μB": 1, "structure": "One Mn lies 0.10 Å along the normal and 0.14 Å sideways from a site of W, with 3 S at 2.31 (×2) and 2.39 Å, 3 Se at 2.45 (×2) and 2.81 Å and 6 W at 3.13 (×2), 3.25 (×2) and 3.38 (×2) Å."}, {"method": "r²SCAN+rVV10, roughly, in the small cell", "above_the_lowest_eV": 0.12, "net_spin_μB": 1, "structure": "One Mn lies 0.07 Å along the normal and 0.15 Å sideways from a site of W, with 3 S at 2.34 (×2) and 2.67 Å, 3 Se at 2.41 (×2) and 2.51 Å and 6 W at 3.13 (×2), 3.25 (×2) and 3.39 (×2) Å."}], "run_times": ["r²SCAN+rVV10 single point in our DFT code (48 atoms): 16 s on 4 vCPUs (AMD EPYC).", "r²SCAN+rVV10 rough relaxations of the search, up to eight in turn, in our DFT code, 21 runs (48 atoms): 29 to 1,582 s each on 4 vCPUs (AMD EPYC 9755).", "relaxations with a learned potential, and not DFT (48 atoms): 5 s on one shared H100.", "r²SCAN+rVV10 single point in our DFT code, 6 runs (108 atoms): 33 to 160 s each on 16 vCPUs (AMD EPYC, AMD EPYC 9755).", "r²SCAN+rVV10 relaxation in our DFT code, 15 runs (108 atoms): 163 to 376 s each on 16 vCPUs (AMD EPYC 9755, Intel Xeon 6975P-C).", "HSE06 single point in our DFT code (108 atoms): 14 s on one H200.", "HSE06 relaxation in our DFT code, 13 runs (108 atoms): 17 to 80 s each on one H100.", "HSE06 search for a lower electronic state in our DFT code, 4 runs (108 atoms): 40 to 58 s each on one H100.", "r²SCAN+rVV10 search for a lower electronic state in our DFT code, 6 runs (108 atoms): 347 to 523 s each on 16 vCPUs (AMD EPYC 9755, Intel Xeon 6975P-C).", "screened hybrid single point in our DFT code (108 atoms): 34 s on one H200.", "screened hybrid single point with a search for a lower electronic state in our DFT code, 4 runs (108 atoms): 84 to 113 s each on one H100.", "rev-vdW-DF2 single point in our DFT code (108 atoms): 26 s on 16 vCPUs (AMD EPYC).", "rev-vdW-DF2 relaxation with a search for a lower electronic state in our DFT code, 4 runs (108 atoms): 250 to 320 s each on 16 vCPUs (AMD EPYC 9755, Intel Xeon 6975P-C).", "r²SCAN+rVV10 spin–orbit single point in our DFT code (108 atoms): 15 s on one H200.", "r²SCAN+rVV10 spin–orbit single point with a search for a lower electronic state in our DFT code, 4 runs (108 atoms): 35 to 45 s each on one H100."]}